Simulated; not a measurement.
{"formula": "Sr2FeWO6", "space_group": "P2_1/c", "property": "a calculation that gave no result", "of": {"calculation": "a search for hops corrected in HSE06", "settings": {"ion": "Sr", "by": "vacancy", "directions": 1}}, "method": {"name": "a search for hops corrected in HSE06, for the crystal as relaxed in r²SCAN+U (U = 2.5 eV on Fe and 3 eV on W)", "program": "dft"}, "notes": ["The remaining notes are on the crystal's structure and ground state.", "In our tests on oxides, the gap in r²SCAN with a U missed measured ones by 0.5 eV on average, and was about as often too wide as too narrow.", "r²SCAN+U can choose the wrong magnetic order, or give one to a crystal that really has none."], "caution": "Some of these results are doubtful; see the notes after them.", "structure": {"cell": {"a": 5.695, "b": 5.674, "c": 9.721, "beta": 126.11}, "sites": [["Sr", "4e", 0.2533, 0.0246, 0.7488], ["Fe", "2a", 0, 0, 0], ["W", "2d", 0.5, 0, 0.5], ["O", "4e", 0.1982, 0.0058, 0.2584], ["O", "4e", 0.2718, 0.7102, 0.0318], ["O", "4e", 0.3219, 0.2367, 0.0298]], "relaxed_in": "r²SCAN+U (U = 2.5 eV on Fe and 3 eV on W)", "starting_structure": "a measured one from the Crystallography Open Database"}, "ground_state": {"method": "r²SCAN+U", "program": "dft", "energy_above_hull_meV_per_atom": 0, "magnetic_order": "antiferromagnetic"}, "notes_on_the_results": {"notes": ["Those differ slightly, which adds to the error of any difference between the runs, and can by itself fail a check.", "No barrier is given for Sr by vacancies, since in the saddle's supercell, atoms over 4.5 Å from the vacancy ended with their orbitals filled otherwise than in the perfect crystal. The search ran in the learned potential PET-OMat, in a supercell of 80 atoms that repeats every 11.2 Å, with the crystal's lattice held. The vacancy is made by removing Sr²⁺, against a uniform background charge. The lattice is r²SCAN+U's, and HSE06's own could give another barrier. r²SCAN+U by the DFT code ran first, and put the saddle that seems to limit the path at 2.64 eV, with no correction for the cell's size. That isn't HSE06's value. Energies are counted from the vacancy's lowest form, and the potential's values, with the same correction for the cell's size, are in brackets. Those values and all of the potential's other figures below come from structures that the potential relaxed and DFT didn't. The hops calculated in HSE06 are one of 3.96 Å, with its saddle at 2.06 eV (2.46); one of 3.92 Å, at 2.17 eV (2.52). The potential's own energies, on structures that it relaxed and DFT didn't, give 2.52 eV. Taken as they stand, DFT's give a path along [101] at 2.17 eV, which includes −0.24 eV for the cell's size, from structures that the potential relaxed and DFT didn't. That figure fails a check, so it may be far off, and doesn't count as a value. In the supercell the potential has 2.75 eV for the saddle that limits its own easiest path, and on the same structures, with no atom moved, a second potential, MACE-MPA-0, has 2.68 eV.", "The remaining notes are on the crystal's structure and ground state.", "The lowest calculated mixture of competing phases rests on the fitted energy of Fe, with which that metal's compounds are usually off by 0.1 eV for each of its atoms, and seldom by over 0.3. Alloys and other metal-rich compounds of Fe are left out in r²SCAN+U, and one of them might lower the mixture."]}, "run_times": {"this_calculation": ["HSE06 single point, 10 runs (spin-polarised): from 27 s (40 atoms, 2 k-points) to 9.4 min (79 atoms, 1 k-point, charged cell) on 16 vCPUs, summing to 32 min.", "r²SCAN+U single point, 12 runs (spin-polarised): from 17 s (40 atoms, 2 k-points) to 11 min (79 atoms, 1 k-point, charged cell) on 4 vCPUs (Intel Xeon), summing to 45 min.", "The learned potential PET-OMat, relaxations and nudged elastic bands for a vacancy's hops, then single points of the smaller cell in MACE-MPA-0 (79 atoms, at least 4 paths, minima and saddles relaxed again with 319 atoms): 4.0 min on 16 vCPUs (Intel Xeon).", "The learned potential PET-OMat, finite-difference Hessian to precondition DFT's steps, 3 runs (79 atoms): 61 to 63 s each on 4 vCPUs (AMD EPYC), summing to 3.1 min.", "r²SCAN+U single point, with its SCF unconverged, 2 runs (79 atoms, 1 k-point, spin-polarised, charged cell): 17 to 25 min each on 4 vCPUs (Intel Xeon).", "r²SCAN+U single point, 2 runs (79 atoms, 1 k-point, spin-polarised, charged cell): 3.8 to 5.8 min each on 16 vCPUs.", "Together these used 18 vCPU-hours."]}}